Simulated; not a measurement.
{"formula": "Na2DySbTe4", "space_group": "P2/m", "property": "effective masses", "method": {"name": "r²SCAN+rVV10 without spin–orbit coupling or phonons, as the bare bands' conductivity masses, averaged over each edge's carriers at 300 K", "program": "Our DFT code and BoltzTraP2 26.3.1", "known_error": "We have no test with 4f electrons in the core, and in our tests against HSE06 with spin–orbit coupling, r²SCAN's mean masses were 8% off for the electrons of 12 semiconductors and 13% off for the holes of nine, which were mostly too light."}, "notes": ["A carrier's mass is the harmonic mean over directions.", "The distance to the next band is the least at one k-point, among the states within 0.1 eV of the edge.", "Spin–orbit coupling on its heavy atoms can change the masses markedly.", "Real 4f levels, which are left out, can lie within the gap, and then take the place of a band edge.", "Coordinates of k are in the reciprocal axes of the conventional cell.", "The remaining notes are on the crystal's structure and ground state.", "Dy is calculated as trivalent, with its 4f electrons held in the core, so their moment and levels are left out. Its PAW file is pslibrary's, regenerated with an added f projector that was set by agreement with VASP.", "The gap in r²SCAN+rVV10 is typically 20 to 30% too narrow, by our tests.", "The ground state's values with spin–orbit coupling are our DFT code's without it, plus the changes that VASP finds in r²SCAN, since our DFT code can't add it with our PAW files that hold 4f electrons in the core."], "values": {"electron_mass_mₑ": 0.23, "electron_masses_by_direction_mₑ": {"along b": 0.14, "at 2° from a": 0.29, "at 2° from the normal to the ab plane": 0.45}, "electron_density_of_states_mass_mₑ": 0.29, "effective_density_of_conduction_states_at_300_K_per_cm3": 4e+18, "conduction_bottom_at": "zone-boundary point k = (0.5, 0, 0)", "distance_to_the_next_conduction_band_eV": 0.72, "hole_mass_mₑ": 0.35, "hole_masses_by_direction_mₑ": {"at 10° from a": 0.16, "at 10° from the normal to the ab plane": 0.74, "along b": 0.86}, "hole_density_of_states_mass_mₑ": 0.45, "effective_density_of_valence_states_at_300_K_per_cm3": 7.5e+18, "valence_top_at": "zone-boundary point k = (0, 0.5, 0)", "distance_to_the_next_valence_band_eV": 0.83}, "structure": {"cell": {"a": 7.645, "b": 4.387, "c": 7.832, "beta": 108.74}, "sites": [["Na", "1a", 0, 0, 0], ["Na", "1e", 0.5, 0.5, 0], ["Dy", "1f", 0, 0.5, 0.5], ["Sb", "1g", 0.5, 0, 0.5], ["Te", "2m", 0.2456, 0, 0.7335], ["Te", "2n", 0.2557, 0.5, 0.2659]], "relaxed_in": "r²SCAN+rVV10", "starting_structure": "a calculated one from the Alexandria database"}, "ground_state": {"method": "r²SCAN+rVV10", "program": "our DFT code", "energy_above_hull_meV_per_atom": 5, "magnetic_order_without_4f_moments": "none"}, "run_times": {"this_property": ["Our DFT code, r²SCAN+rVV10 single point with band energies, 5 runs (8 atoms, 36 k-points): from 9 s (bands at 72 k-points) to 16 s (bands at 267 k-points) on 16 vCPUs (Intel Xeon), summing to 58 s.", "BoltzTraP2, band interpolation and Boltzmann transport (8 atoms, 3 bands, 589 irreducible k-points): 4 s on 4 vCPUs (AMD EPYC).", "Together these used 16 vCPU-minutes."]}}